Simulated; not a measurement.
{"formula": "Y3Pt", "space_group": "Pnma", "property": "Bader charges", "method": {"name": "r²SCAN, with Bader's analysis of the density", "program": "our DFT code", "known_error": "In our tests on over 100 crystals, our DFT code's and VASP's mean charges of an element differed by 0.01 e in the median, and by about 0.3 e at most, in perchlorates, where our DFT code's match a calculation with all the electrons."}, "notes": ["Sites are numbered by element in the order of the structure's list, and are given only where an element's atoms differ by 0.05 e or more.", "A Bader charge is not an oxidation state: in a salt it's usually smaller, and in an alloy it also counts how the atoms share the space.", "Our own script averages the atoms' charges, and gives any maximum of the density on a bond between two like atoms of a non-metal or metalloid to those atoms.", "Electrons between the atoms, as in an electride, count as an atom's unless the density has a maximum there.", "The values leave out spin–orbit coupling."], "caution": "The crystal's structure or ground state is in some doubt; see the notes after the results.", "structure": {"cell": {"a": 7.088, "b": 9.77, "c": 6.479}, "sites": [["Y", "4c", 0.03, 0.25, 0.1381], ["Y", "8d", 0.1729, 0.064, 0.6799], ["Pt", "4c", 0.3825, 0.25, 0.9466]], "relaxed_in": "r²SCAN", "starting_structure": "a calculated one from the Materials Project"}, "values": {"mean_charges_e": {"Y": 1.02, "Pt": -3.06}, "charges_of_unlike_sites_e": {"Y1": 1.13, "Y2": 0.96}, "mean_basin_volumes_Å3": {"Y": 23.8, "Pt": 40.8}}, "ground_state": {"method": "r²SCAN", "program": "our DFT code", "energy_above_hull_meV_per_atom": 0, "magnetic_order": "ferromagnetic"}, "notes_on_the_results": {"notes": ["The remaining notes are on the crystal's structure and ground state.", "DFT often gives a metal weak moments that the real one lacks, so this one's may not be real."]}, "run_times": {"this_property": ["Our DFT code, r²SCAN single point with Bader charges (16 atoms, 200 k-points, spin-polarised): 64 s on 16 vCPUs (AMD EPYC)."]}}